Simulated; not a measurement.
{"formula": "ErPa4O10", "space_group": "I4/m", "property": "band gap", "method": {"name": "HSE06, without phonons or spin–orbit coupling", "program": "our DFT code", "known_error": "We have no test on such magnets, and in our tests on four magnetic dioxides of actinides HSE06 missed the measured gap by 0.3 eV on average."}, "notes": ["The least direct gap is taken within one spin.", "Real 4f levels can lie within the gap, and absorb light below it.", "HSE06 with spin–orbit coupling isn't set up here for magnets.", "Spin–orbit coupling, which is left out, splits a partly filled f shell, and may change this gap markedly.", "Coordinates of k are in the reciprocal axes of the conventional cell.", "The remaining notes are on the crystal's structure and ground state.", "Few compounds of Pa have been made, so a missing competing phase is likelier than usual.", "Er is calculated as trivalent, with its 4f electrons held in the core, so their moment and levels are left out. Its PAW file is pslibrary's, regenerated with an added f projector that was set by agreement with VASP.", "A partly filled 5f shell has several states in r²SCAN, and a calculation can end in one that is up to 0.1 eV per atom above the lowest, with another gap and another ranking of the magnetic orders.", "The ground state's values with spin–orbit coupling are our DFT code's without it, plus the changes that VASP finds in r²SCAN, since our DFT code can't add it with our PAW files that hold 4f electrons in the core.", "r²SCAN can give a metal moments that are too large, or that the real one lacks, and can choose the wrong order."], "caution": "Some of these results are doubtful; see the notes after them.", "values": {"band_gap_eV": 0.28, "gap_type": "indirect", "valence_top_at": "zone-boundary point k = (1, 0, 0)", "conduction_bottom_at": "zone-boundary point k = (0.5, 0.5, 0)", "least_direct_gap_eV": 0.33, "least_direct_gap_at": "zone-boundary point k = (0.5, 0.5, 0)", "band_gap_with_spin_orbit_eV": null, "sizes_of_the_largest_moments_within_atomic_spheres_μB": {"Pa": 0.72}}, "structure": {"cell": {"a": 8.567, "c": 5.427}, "sites": [["Er", "2a", 0, 0, 0], ["Pa", "8h", 0.2018, 0.3995, 0], ["O", "4d", 0, 0.5, 0.25], ["O", "16i", 0.0991, 0.2018, 0.2505]], "relaxed_in": "r²SCAN", "starting_structure": "a guess, made by putting other elements into another crystal's structure, and relaxing or resizing it with learned potentials"}, "ground_state": {"method": "r²SCAN", "program": "our DFT code", "energy_above_hull_meV_per_atom": 0, "band_gap_eV": 0.0, "band_gap_with_spin_orbit_eV": 0.0, "magnetic_order_without_4f_moments": "ferromagnetic"}, "notes_on_the_results": {"notes": ["Both edges belong to the majority spin.", "HSE06's state is the lower of two that were found with the d or f orbitals filled differently, by 6 meV per atom.", "The remaining notes are on the crystal's structure and ground state.", "The ground state's moments on protactinium are the spins alone, without the orbital moments that spin–orbit coupling brings. The real moments on protactinium, and their order, may be quite different, or they may vanish.", "r²SCAN puts the filled 5f levels of protactinium too high and the empty ones too low, which can close a gap, and then makes its magnetic order unreliable. Such salts are usually insulators, so the real crystal may well have a gap.", "Spin–orbit coupling takes the ground state's density of states at the Fermi level from 0.32 to 0.49 per eV per atom."]}, "run_times": {"this_property": ["Our DFT code, HSE06 single point with band energies, 6 runs (15 atoms, 5×5×5 k-mesh, spin-polarised): from 27 min (bands at 8 k-points) to 69 min (bands at 17 k-points) on 16 vCPUs, summing to 4.5 h.", "Our DFT code, PBEsol+U single point, 2 runs (15 atoms, 3×3×3 k-mesh, spin-polarised): 33 s to 2.2 min each on 4 vCPUs (Intel Xeon).", "Our DFT code, PBEsol+U search for the lowest filling of the orbitals (15 atoms, 3×3×3 k-mesh, spin-polarised, light settings): 12 min on 4 vCPUs (Intel Xeon).", "Together these used 73 vCPU-hours."]}}